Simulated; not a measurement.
{"formula": "NaAs", "space_group": "P2_1/c", "property": "band gap under pressure", "method": {"name": "r²SCAN, from cells of slightly less and more volume with the shape and atoms relaxed, at 0 K", "program": "dft", "known_error": "In our tests of r²SCAN on nine mostly stiff crystals without moments, the gap's dE/d ln V was on average 1.0 eV from the measured one and its dE/dP 7 meV per GPa, though a soft crystal's error per GPa can be many times that."}, "values": {"gap_slope_with_pressure_meV_per_GPa": 49.6, "gap_slope_with_log_volume_eV": -1.41, "least_direct_gap_slope_with_log_volume_eV": -1.63, "hydrostatic_bulk_modulus_GPa": 28.4}, "structure": {"cell": {"a": 6.226, "b": 5.848, "c": 11.52, "beta": 116.74}, "sites": [["Na", "4e", 0.2193, 0.11, 0.3301], ["Na", "4e", 0.2348, 0.6627, 0.5323], ["As", "4e", 0.3138, 0.161, 0.619], ["As", "4e", 0.3188, 0.6068, 0.2888]], "relaxed_in": "r²SCAN", "starting_structure": "a calculated one from the Materials Project"}, "ground_state": {"method": "r²SCAN", "program": "dft", "energy_above_hull_meV_per_atom": 0, "band_gap_eV": 0.9, "magnetic_order": "none"}, "notes_on_the_results": {"notes": ["With 2% less and more volume (steps of 0.02 in ln V), and the shape and atoms relaxed, the pressure changes by +0.60 and −0.54 GPa, which is a bulk modulus of 28.4 GPa. Each 1% of volume changes a by 0.33%, b by 0.29% and c by 0.34%, and the angles too.", "The r²SCAN gap changes by +29 meV when squeezed and by −27 meV when stretched, so dE/d ln V is −1.41 eV and dE/dP is 49.6 meV per GPa.", "The least direct gap changes by +33 meV when squeezed and by −32 meV when stretched, so its dE/d ln V is −1.63 eV and its dE/dP is 57.5 meV per GPa.", "The remaining notes are on the crystal's structure and ground state.", "At its size, the gap in r²SCAN is typically 20 to 40% too narrow, by our tests, and can be under half the real one."]}, "run_times": {"this_property": ["r²SCAN relaxation in a fixed cell, 7 runs (16 atoms, 120 k-points): from 10 s (1 step) to 24 s (5 steps) on 16 vCPUs (AMD EPYC), summing to 2.0 min.", "r²SCAN single point with band energies, 3 runs (16 atoms, 60 k-points): from 9 s to 14 s (both of those: bands at 48 k-points) on 16 vCPUs (AMD EPYC), summing to 33 s.", "Together these used 41 vCPU-minutes."]}}